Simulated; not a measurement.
{"series": "Competing phases: rutile TiO₂ with n times 1 Zr for Ti, in the lowest arrangement found, stress-free", "what_changes": "the share", "about": "These values are gathered from the members' own records, and the series may have further members that aren't given here. A pair of members is compared in the methods that have both. The methods disagree on it if two put it in opposite orders, each by more than any stated margin, and it's otherwise too close to tell if one is within that margin. Signs are counted likewise. A percentage is null where the mean size is within the margin. Agreement between methods doesn't show that they're right.", "quantities": [{"quantity": "the anatase phase's energy over the rutile one's, in meV per formula unit", "methods_and_checks": [{"for": ["n = 0"], "about": "DFT in VASP at 0 K, in small ordered cells, from structures that the learned potential PET-MAD proposed. Each functional has its own relaxations, but for HSE06, which is on the r²SCAN+rVV10 structures. Of the checks against measurements that bear on such cells, r²SCAN+rVV10 passed none and missed 1, as the members' records say. Every method here puts undoped anatase, brookite and α-PbO₂-type TiO₂ below rutile, though all three are measured to lie above it."}, {"for": ["n = 1 in 16 formula units, Ti₁₅ZrO₃₂", "n = 1 in 8 formula units, Ti₇ZrO₁₆"], "about": "DFT in VASP at 0 K, in small ordered cells, from structures that the learned potential PET-MAD proposed. Each functional has its own relaxations, but for HSE06, which is on the r²SCAN+rVV10 structures. Of the checks against measurements that bear on such cells, r²SCAN+rVV10 passed none and missed 1, as the members' records say. A doped cell is one arrangement in one shape of cell, either of which can decide the sign of a change. Every method here puts undoped anatase, brookite and α-PbO₂-type TiO₂ below rutile, though all three are measured to lie above it."}], "members": [{"member": "n = 0", "r²SCAN+rVV10": -4.3, "PBEsol": -62.8, "LDA": -34.6, "HSE06": -91.3}, {"member": "n = 1 in 16 formula units, Ti₁₅ZrO₃₂", "r²SCAN+rVV10": -3.5, "PBEsol": -63.4, "LDA": -34.6, "HSE06": -95.0}, {"member": "n = 1 in 8 formula units, Ti₇ZrO₁₆", "r²SCAN+rVV10": -6.5, "PBEsol": -65.7, "LDA": -39.4, "HSE06": -93.4}], "agreement": {"margin": 1.5, "all methods": {"on_each_member's_sign": {"agree": 3, "disagree": 0}, "on_each_pair's_order": {"agree": 1, "disagree": 1, "too_close_to_tell": 1}}, "PBEsol against r²SCAN+rVV10": {"on_each_member's_sign": {"agree": 3, "disagree": 0}, "on_each_pair's_order": {"agree": 2, "disagree": 0, "too_close_to_tell": 1}, "mean_difference": -59.2, "mean_absolute_difference_as_percent_of_the_mean_size": 1242.0, "mean_absolute_difference_in_changes_between_members_as_percent_of_their_mean_size": 46.7}, "LDA against r²SCAN+rVV10": {"on_each_member's_sign": {"agree": 3, "disagree": 0}, "on_each_pair's_order": {"agree": 2, "disagree": 0, "too_close_to_tell": 1}, "mean_difference": -31.4, "mean_absolute_difference_as_percent_of_the_mean_size": 659.4, "mean_absolute_difference_in_changes_between_members_as_percent_of_their_mean_size": 86.7}, "HSE06 against r²SCAN+rVV10": {"on_each_member's_sign": {"agree": 3, "disagree": 0}, "on_each_pair's_order": {"agree": 1, "disagree": 1, "too_close_to_tell": 1}, "mean_difference": -88.5, "mean_absolute_difference_as_percent_of_the_mean_size": 1855.9, "mean_absolute_difference_in_changes_between_members_as_percent_of_their_mean_size": 153.3}}}, {"quantity": "the brookite phase's energy over the rutile one's, in meV per formula unit", "methods_and_checks": [{"for": ["n = 0"], "about": "DFT in VASP at 0 K, in small ordered cells, from structures that the learned potential PET-MAD proposed. Each functional has its own relaxations, but for HSE06, which is on the r²SCAN+rVV10 structures. Of the checks against measurements that bear on such cells, r²SCAN+rVV10 passed none and missed 1, as the members' records say. Every method here puts undoped anatase, brookite and α-PbO₂-type TiO₂ below rutile, though all three are measured to lie above it."}, {"for": ["n = 1 in 16 formula units, Ti₁₅ZrO₃₂", "n = 1 in 8 formula units, Ti₇ZrO₁₆"], "about": "DFT in VASP at 0 K, in small ordered cells, from structures that the learned potential PET-MAD proposed. Each functional has its own relaxations, but for HSE06, which is on the r²SCAN+rVV10 structures. Of the checks against measurements that bear on such cells, r²SCAN+rVV10 passed none and missed 1, as the members' records say. A doped cell is one arrangement in one shape of cell, either of which can decide the sign of a change. Every method here puts undoped anatase, brookite and α-PbO₂-type TiO₂ below rutile, though all three are measured to lie above it."}], "members": [{"member": "n = 0", "r²SCAN+rVV10": -15.7, "PBEsol": -41.3, "LDA": -31.4, "HSE06": -40.8}, {"member": "n = 1 in 16 formula units, Ti₁₅ZrO₃₂", "r²SCAN+rVV10": -18.8, "PBEsol": -44.6, "LDA": -34.6, "HSE06": -46.3}, {"member": "n = 1 in 8 formula units, Ti₇ZrO₁₆", "r²SCAN+rVV10": -25.3, "PBEsol": -48.9, "LDA": -41.3, "HSE06": -49.4}], "agreement": {"margin": 1.5, "all methods": {"on_each_member's_sign": {"agree": 3, "disagree": 0}, "on_each_pair's_order": {"agree": 3, "disagree": 0}}, "PBEsol against r²SCAN+rVV10": {"on_each_member's_sign": {"agree": 3, "disagree": 0}, "on_each_pair's_order": {"agree": 3, "disagree": 0}, "mean_difference": -25.0, "mean_absolute_difference_as_percent_of_the_mean_size": 125.4, "mean_absolute_difference_in_changes_between_members_as_percent_of_their_mean_size": 22.9}, "LDA against r²SCAN+rVV10": {"on_each_member's_sign": {"agree": 3, "disagree": 0}, "on_each_pair's_order": {"agree": 3, "disagree": 0}, "mean_difference": -15.8, "mean_absolute_difference_as_percent_of_the_mean_size": 79.4, "mean_absolute_difference_in_changes_between_members_as_percent_of_their_mean_size": 3.1}, "HSE06 against r²SCAN+rVV10": {"on_each_member's_sign": {"agree": 3, "disagree": 0}, "on_each_pair's_order": {"agree": 3, "disagree": 0}, "mean_difference": -25.6, "mean_absolute_difference_as_percent_of_the_mean_size": 128.3, "mean_absolute_difference_in_changes_between_members_as_percent_of_their_mean_size": 35.4}}}, {"quantity": "the α-PbO₂-type phase's energy over the rutile one's, in meV per formula unit", "methods_and_checks": [{"for": ["n = 0"], "about": "DFT in VASP at 0 K, in small ordered cells, from structures that the learned potential PET-MAD proposed. Each functional has its own relaxations, but for HSE06, which is on the r²SCAN+rVV10 structures. Of the checks against measurements that bear on such cells, r²SCAN+rVV10 passed none and missed 1, as the members' records say. Every method here puts undoped anatase, brookite and α-PbO₂-type TiO₂ below rutile, though all three are measured to lie above it."}, {"for": ["n = 1 in 16 formula units, Ti₁₅ZrO₃₂", "n = 1 in 8 formula units, Ti₇ZrO₁₆"], "about": "DFT in VASP at 0 K, in small ordered cells, from structures that the learned potential PET-MAD proposed. Each functional has its own relaxations, but for HSE06, which is on the r²SCAN+rVV10 structures. Of the checks against measurements that bear on such cells, r²SCAN+rVV10 passed none and missed 1, as the members' records say. A doped cell is one arrangement in one shape of cell, either of which can decide the sign of a change. Every method here puts undoped anatase, brookite and α-PbO₂-type TiO₂ below rutile, though all three are measured to lie above it."}], "members": [{"member": "n = 0", "r²SCAN+rVV10": -26.6, "PBEsol": -22.4, "LDA": -28.5, "HSE06": -6.2}, {"member": "n = 1 in 16 formula units, Ti₁₅ZrO₃₂", "r²SCAN+rVV10": -36.4, "PBEsol": -31.3, "LDA": -38.0, "HSE06": -18.2}, {"member": "n = 1 in 8 formula units, Ti₇ZrO₁₆", "r²SCAN+rVV10": -47.7, "PBEsol": -39.1, "LDA": -49.3, "HSE06": -25.0}], "agreement": {"margin": 1.5, "all methods": {"on_each_member's_sign": {"agree": 3, "disagree": 0}, "on_each_pair's_order": {"agree": 3, "disagree": 0}}, "PBEsol against r²SCAN+rVV10": {"on_each_member's_sign": {"agree": 3, "disagree": 0}, "on_each_pair's_order": {"agree": 3, "disagree": 0}, "mean_difference": 5.97, "mean_absolute_difference_as_percent_of_the_mean_size": 16.2, "mean_absolute_difference_in_changes_between_members_as_percent_of_their_mean_size": 20.9}, "LDA against r²SCAN+rVV10": {"on_each_member's_sign": {"agree": 3, "disagree": 0}, "on_each_pair's_order": {"agree": 3, "disagree": 0}, "mean_difference": -1.7, "mean_absolute_difference_as_percent_of_the_mean_size": 4.6, "mean_absolute_difference_in_changes_between_members_as_percent_of_their_mean_size": 1.4}, "HSE06 against r²SCAN+rVV10": {"on_each_member's_sign": {"agree": 3, "disagree": 0}, "on_each_pair's_order": {"agree": 3, "disagree": 0}, "mean_difference": 20.4, "mean_absolute_difference_as_percent_of_the_mean_size": 55.4, "mean_absolute_difference_in_changes_between_members_as_percent_of_their_mean_size": 21.3}}}]}